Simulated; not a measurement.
{"formula": "InAlSb2", "space_group": "I-42d", "property": "a calculation that gave no result", "of": {"calculation": "a search for hops in a learned potential", "settings": {"ion": "Sb", "by": "interstitial"}}, "method": {"name": "a search for hops in a learned potential, for the crystal as relaxed in r²SCAN+rVV10", "program": "UPET 0.3.1, and the DFT code"}, "notes": ["The remaining notes are on the crystal's structure and ground state.", "Without spin–orbit coupling, a narrow gap in r²SCAN+rVV10 of a compound of Sb, Te, Hg or Tl can be too wide as well as too narrow.", "With spin–orbit coupling a gap in r²SCAN+rVV10 is usually too narrow, so it needn't be nearer the real one than the gap without."], "structure": {"cell": {"a": 6.335, "c": 12.634}, "sites": [["In", "4a", 0, 0, 0], ["Al", "4b", 0, 0, 0.5], ["Sb", "8d", 0.271, 0.25, 0.125]], "relaxed_in": "r²SCAN+rVV10", "starting_structure": "a calculated one from the Alexandria database"}, "ground_state": {"method": "r²SCAN+rVV10", "program": "dft", "energy_above_hull_meV_per_atom": 0, "magnetic_order": "none"}, "notes_on_the_results": {"notes": ["No barrier is given for interstitial Sb, since the learned potential PET-MAD lets the extra Sb bond to another, as a neutral atom would and an ion wouldn't, so it may have missed the ion's own hops. So DFT had no sound path to calculate. The search ran in the learned potential PET-MAD, in a supercell of 64 atoms that repeats every 12.7 Å, with the crystal's lattice held. The interstitial and its saddles were then relaxed again in a cell of 320 atoms (23.7 Å), whose energies are given. The potential has no notion of charge. The interstitial can rest in several forms. Form A is a pair of Sb atoms 2.77 Å apart that share one Sb site. Form B, which is 0.02 eV higher, is at (0.14, 0.31, 0.32), with 1 In at 2.70 Å and 2 Sb at 2.81 Å (1 atom of In has moved 1.2 Å). Form C, which is 0.08 eV higher, is a pair of Sb atoms 2.76 Å apart that share one Sb site. Form D, which is 0.22 eV higher, is at (0.25, 0.27, 0.38), with 2 Al at 2.90 Å, 2 In at 3.02 Å and 6 Sb at 3.19 to 3.23 Å. Energies are counted from the interstitial's lowest form. The interstitial's lowest hops are one from form B to form D, of 1.05 Å, with its saddle at 0.29 eV; one from form B to form C, in which 2 atoms move together, by 2.04 and 1.37 Å, at 0.36 eV; one from form A to form B, in which 2 atoms move together, by 2.08 and 1.49 Å, at 0.37 eV; one from form A to form C, of 2.33 Å along ⟨201⟩, at 0.41 eV; one from form A to form B, in which 2 atoms move together, by 1.82 and 1.48 Å, at 0.42 eV. Of 39 candidate hops, 29 were followed to a saddle, and 14 of those proved to be several hops in a row. As the potential relaxes them, without DFT, the hops that it followed to a saddle cross the crystal along c at 0.37 eV. That figure doesn't count as a value. Every barrier, place, length and energy here, but the perfect crystal's, comes from structures that the learned potential relaxed and DFT didn't. In the supercell the potential has 0.40 eV for the saddle that limits its own easiest path, and on the same structures, with no atom moved, a second potential, PET-OMat, has 0.30 eV."]}, "run_times": {"this_calculation": ["The learned potential PET-MAD, relaxations and nudged elastic bands for an interstitial's hops (65 atoms, at least 29 paths, minima and saddles relaxed again with 321 atoms): 65 min on 16 vCPUs (AMD EPYC)."]}}